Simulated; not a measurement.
{"formula": "Ba4GeAs4", "space_group": "P-43n", "property": "spin–orbit splittings at the band edges", "method": {"name": "r²SCAN with spin–orbit coupling", "program": "dft", "known_error": "In our tests on 11 semiconductors with no atom heavier than tellurium, r²SCAN's split-off energies were typically 5% under the measured ones (in Carrier and Wei, arXiv:cond-mat/0403409), while its gaps are usually too narrow, and its spin splittings have had only one test against measurement (Sakano et al., arXiv:1205.3005)."}, "notes": ["The bands, and so the gap, were made self-consistent with spin–orbit coupling, with no atom moved.", "Coordinates of k are in the reciprocal axes of the conventional cell.", "The remaining notes are on the crystal's structure and ground state.", "The gap in r²SCAN+rVV10 is typically 20 to 30% too narrow, by our tests."], "structure": {"cell": {"a": 13.398}, "sites": [["Ba", "8e", 0.1437, 0.1437, 0.1437], ["Ba", "24i", 0.0969, 0.3563, 0.8685], ["Ge", "2a", 0, 0, 0], ["Ge", "6c", 0.25, 0.5, 0], ["As", "8e", 0.3936, 0.3936, 0.3936], ["As", "24i", 0.1053, 0.3507, 0.6145]], "relaxed_in": "r²SCAN+rVV10", "starting_structure": "a measured one from the Crystallography Open Database"}, "values": {"r²SCAN_gap_without_the_coupling_eV": 1.15, "r²SCAN_gap_with_the_coupling_eV": 1.06, "valence_top_at": "Γ", "conduction_bottom_at": "near k = (0.33, 0, 0)", "valence_spin_splitting_meV": 0, "conduction_spin_splitting_meV": 0}, "ground_state": {"method": "r²SCAN+rVV10", "program": "dft", "energy_above_hull_meV_per_atom": 0, "magnetic_order": "none"}, "notes_on_the_results": {"notes": ["Without the coupling, the valence edge at Γ is a threefold level. With it, the second pair of levels there lies under 1 meV lower than the first, and the third 34 meV lower. The closest fit to one threefold level has a split-off energy of 34 meV. That doesn't count as a value, since without the coupling another level lies only 27 meV beyond it, and may be among those pairs.", "Without the coupling, the conduction edge isn't a threefold level that lies clear of the other bands, so it gets no split-off energy.", "Spins at the valence edge: the band's two branches lie within 1 meV of each other. At Γ the level is fourfold, or nearly, so no one linear coefficient describes it.", "Spins at the conduction edge: the band's two branches lie within 1 meV of each other. The edge lies 0.078 Å⁻¹ from X, where time reversal makes them meet, and 28 meV lower than the band there. That is more than the splitting, so the edge has been moved by something else, and no linear coefficient describes it."]}, "run_times": {"this_property": ["r²SCAN single point (72 atoms, 4 k-points): 42 s on 4 vCPUs (AMD EPYC).", "r²SCAN single point (72 atoms, 3×3×3 k-mesh): 37 s on 16 vCPUs (AMD EPYC).", "r²SCAN single point with band energies, 5 runs (72 atoms, 4 k-points): from 61 s (bands at 9 k-points) to 2.7 min (bands at 18 k-points) on 16 vCPUs (AMD EPYC), summing to 8.6 min.", "r²SCAN+SOC single point with band energies (72 atoms, 4 k-points, with a search for the band edges over many further k-points): 30 min on 16 vCPUs (AMD EPYC).", "Together these used 11 vCPU-hours."]}}